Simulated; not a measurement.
{"formula": "MnSb2O6Te", "space_group": "C2/c", "property": "band gap and magnetic moments under pressure", "method": {"name": "r²SCAN+U (U = 1.7 eV on Mn), from cells of slightly less and more volume with the shape and atoms relaxed, at 0 K", "program": "dft", "known_error": "In our tests of r²SCAN on nine mostly stiff crystals without moments, the gap's dE/d ln V was on average 1.0 eV from the measured one and its dE/dP 7 meV per GPa, though a soft crystal's error per GPa can be many times that, and those tests say nothing of a magnet's slopes."}, "notes": ["The slopes leave out spin–orbit coupling, which can change them.", "The remaining notes are on the crystal's structure and ground state.", "In our tests on oxides, the gap in r²SCAN with a U missed measured ones by 0.5 eV on average, and was about as often too wide as too narrow.", "r²SCAN+U can choose the wrong magnetic order, or give one to a crystal that really has none."], "caution": "Some of these results are doubtful; see the notes after them.", "structure": {"cell": {"a": 9.243, "b": 5.922, "c": 11.147, "beta": 101.34}, "sites": [["Mn", "4c", 0.25, 0.25, 0], ["Sb", "8f", 0.12, 0.2226, 0.5814], ["O", "8f", 0.0576, 0.1506, 0.0741], ["O", "8f", 0.1555, 0.0098, 0.8052], ["O", "8f", 0.1937, 0.4263, 0.4448], ["Te", "4e", 0, 0.1949, 0.25]], "relaxed_in": "r²SCAN+U (U = 1.7 eV on Mn)", "starting_structure": "a calculated one from the Open Quantum Materials Database"}, "values": {"gap_slope_with_pressure_meV_per_GPa": -28.9, "gap_slope_with_log_volume_eV": 1.25, "least_direct_gap_slope_with_log_volume_eV": 1.19, "log_moment_slope_with_log_volume": 0.03, "hydrostatic_bulk_modulus_GPa": 43.3}, "ground_state": {"method": "r²SCAN+U", "program": "dft", "energy_above_hull_meV_per_atom": 194, "band_gap_eV": 2.39, "band_gap_with_spin_orbit_eV": 2.37, "magnetic_order": "antiferromagnetic"}, "notes_on_the_results": {"notes": ["With 2% less and more volume (steps of 0.02 in ln V), and the shape and atoms relaxed, in the same magnetic order, the pressure changes by +0.91 and −0.82 GPa, which is a bulk modulus of 43.3 GPa. Each 1% of volume changes a by 0.16%, b by 0.40% and c by 0.44%, and the angles too.", "The r²SCAN+U gap changes by −24 meV when squeezed and by +26 meV when stretched, so dE/d ln V is 1.25 eV and dE/dP is −28.9 meV per GPa.", "The least direct gap changes by −23 meV when squeezed and by +25 meV when stretched, so its dE/d ln V is 1.19 eV and its dE/dP is −27.5 meV per GPa.", "The integral of the spin density's size, which is 0.50 μB per atom, changes by −0.05% when squeezed and by +0.05% when stretched, so d ln m/d ln V is 0.03.", "A small strain leads to a lower energy, so the structure may be unstable, and these results are for it with its symmetry kept.", "The remaining notes are on the crystal's structure and ground state.", "The crystal's relaxation moved far from the starting structure."]}, "run_times": {"this_property": ["r²SCAN+U relaxation in a fixed cell, 7 runs (40 atoms, 72 k-points, spin-polarised): from 44 s (4 steps) to 3.2 min (7 steps) on 16 vCPUs, summing to 15 min.", "r²SCAN+U single point with band energies, 3 runs (40 atoms, 72 k-points, bands at 34 k-points, spin-polarised): 58 to 73 s each on 16 vCPUs, summing to 3.2 min.", "Together these used 4.8 vCPU-hours."]}}